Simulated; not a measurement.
{"formula": "EuReO4", "space_group": "Cmcm", "property": "magnetic ground state among collinear orders", "method": {"name": "r²SCAN", "program": "dft", "known_error": "On compounds whose moments are Eu's in our tests, it told rightly whether a magnet has a net moment or is an antiferromagnet in 40 of 65, gave a net moment to 25 of the 51 antiferromagnets, and gave moments to all 6 that have no magnetic order. Its competing phases and elements may have used any of our builds. Put on one zero, their energies agreed within 0.13 meV per atom in nine of ten, but about one magnetic run in fifty ended in another state."}, "notes": ["The moments are spins alone, and a site's is that within a sphere whose radius is about 0.4 of its atom's shortest bond.", "The values with spin–orbit coupling rest on a further run, with no atom moved and the spins started along c. All the others leave it out.", "r²SCAN puts Eu's filled 4f levels too high, which narrows the gap of a compound of divalent Eu or closes it, and its volume can be 5% too small. It also binds trivalent Eu too weakly, by about 0.6 eV for each Eu atom beyond its usual error, in our test against measurement.", "Without a U, r²SCAN can turn an insulating oxide or halide with moments into a metal.", "r²SCAN can choose the wrong magnetic order in a metal."], "caution": "Some of these results are doubtful; see the notes after them.", "structure": {"cell": {"a": 3.818, "b": 15.177, "c": 5.534}, "sites": [["Eu", "4c", 0, 0.3114, 0.25], ["Re", "4c", 0, 0.084, 0.25], ["O", "4a", 0, 0, 0], ["O", "4c", 0, 0.5863, 0.25], ["O", "8f", 0, 0.1783, 0.0117]], "relaxed_in": "r²SCAN", "starting_structure": "a guess, made by putting other elements into another crystal's structure, and relaxing or resizing it with learned potentials"}, "values": {"magnetic_order": "antiferromagnetic", "kind_of_order_is_decided_in_this_method": false, "net_moment_μB_per_formula_unit": 0.0, "site_moments_μB": {"Eu": [6.33, -6.33], "Re": [0.04, -0.04]}, "with_spin_orbit": {"sizes_of_spin_moments_μB": {"Eu": 6.3}}, "without_it_on_the_same_k_points": {"sizes_of_spin_moments_μB": {"Eu": 6.34}}, "list_of_orders": [{"order": "the ground state's order (spins opposed in none of the Eu–Eu pairs at 3.82 Å, all at 3.84 Å and none at 6.36 Å)", "energy_meV_per_magnetic_atom": -0.9}, {"order": "parallel spins", "energy_meV_per_magnetic_atom": 0}, {"order": "spins opposed in none of the Eu–Eu pairs at 3.82 Å, all at 3.84 Å and all at 6.36 Å", "energy_meV_per_magnetic_atom": 0.1}, {"order": "spins opposed in all of the Eu–Eu pairs at 3.82 Å, half at 3.84 Å and all at 6.36 Å", "energy_meV_per_magnetic_atom": 1.0}]}, "ground_state": {"method": "r²SCAN", "program": "dft", "energy_above_hull_meV_per_atom": 0}, "notes_on_the_results": {"notes": ["By their coarse meshes of k-points, the list's energies can be several meV off.", "Its Eu has a moment of about 6 μB, which marks it as trivalent, or nearly so. The real trivalent ion has no moment in its ground state, since its orbital moment, which is left out here, cancels its spin. r²SCAN also puts its one empty majority-spin 4f level at or just above the Fermi level, which closes any real gap or makes it far too narrow.", "The magnetic order is undecided, since the lowest states are too close to rank with confidence. One of them has a net moment of 6.6 μB per formula unit, and the values are for another. Spins are parallel out to 3.82 Å, and opposed in all of the Eu–Eu pairs at 3.84 Å and in none at 5.53 Å. The spins form (010) layers 1.9 to 5.7 Å apart, two up and two down.", "This is the lowest state found from 11 collinear starts. The list's distances and energies, per Eu, are from rougher runs with fewer k-points, on the structure relaxed from parallel spins. With the two compared states relaxed and with the full k-points, this state lies 1.1 meV per Eu below parallel spins. The list leaves out further states, from +1.2 up."]}}